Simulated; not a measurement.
{"formula": "Cu2BeSiTe4", "space_group": "I-42m", "property": "Pockels effect", "method": {"name": "r²SCAN perturbation theory for χ⁽²⁾, the Raman tensors and the Born charges, and r²SCAN+rVV10 finite displacements for the vibrations at Γ, in a clamped cell at 0 K and at low optical frequency", "program": "The DFT code, with our own scripts for combining those by Veithen, Gonze and Ghosez's formula", "known_error": "The error of these figures isn't known, since our tests against measurement counted no such run."}, "notes": ["Copper's filled 3d levels lie too high in r²SCAN, which often makes the gap far too narrow, so the electrons' response may be several times too large.", "A direction in square brackets is a lattice vector's.", "If spin–orbit coupling, which this response leaves out, makes the real gap narrower than r²SCAN's is without it, the electrons' response is probably larger, and if it closes or inverts the gap these values don't hold.", "The remaining notes are on the crystal's structure and ground state.", "The ground state's two gaps alone don't show whether spin–orbit coupling has inverted the bands.", "r²SCAN+rVV10 puts Cu's and Ag's filled d levels too high, so such a compound's gap is typically 0.6 to 1.1 eV too narrow, and can close.", "With spin–orbit coupling a gap in r²SCAN+rVV10 is usually too narrow, unless the bands are inverted, so it needn't be nearer the real one than the gap without."], "caution": "Some of these results are doubtful; see the notes after them.", "structure": {"cell": {"a": 5.786, "c": 11.838}, "sites": [["Cu", "4d", 0, 0.5, 0.25], ["Be", "2a", 0, 0, 0], ["Si", "2b", 0, 0, 0.5], ["Te", "8i", 0.244, 0.244, 0.1245]], "relaxed_in": "r²SCAN+rVV10", "starting_structure": "a calculated one, made by putting other elements into a structure from the Materials Project or the Crystallography Open Database and relaxing it with the learned potential PET-OMat"}, "values": {"largest_r_pm_per_V": null, "largest_n3r_pm_per_V": null, "largest_n3r_over_the_permittivity_along_the_field_pm_per_V": null}, "ground_state": {"method": "r²SCAN+rVV10", "program": "dft", "energy_above_hull_meV_per_atom": 33, "magnetic_order": "none"}, "notes_on_the_results": {"notes": ["This run failed a check, so its figures are only in these notes, as calculated, and aren't given as values. In r²SCAN+rVV10 the least direct gap is only 0.54 eV, under our limit of 0.7 eV, below which a response of third order depends strongly on the gap, and may not be converged.", "The electrons' response keeps r²SCAN's own gap, which is about 0.3 eV on its k-mesh, though a mesh can miss the band edges. The cell is clamped, as above its acoustic resonances, so the part that a piezoelectric strain adds is left out.", "r in pm/V, with its electrons' and its ions' parts in brackets, and x, y and z along a, b and c: r₆₃ = −4.74 (−4.83, +0.10), r₄₁ = −3.33 (−4.51, +1.17), and symmetry gives the rest.", "The largest coefficient for any polarisation of the light and direction of the field is 4.74 pm/V, for light polarised along [110] and a field along c. The clamped permittivity along that field is 11.9.", "Of that coefficient, taken as positive, the electrons give +4.83 pm/V and the ions −0.10. The ions' largest parts come from the vibrations at 317 cm⁻¹ (−0.23 pm/V, with its kinetic energy 76% on Si, 12% on Be and 11% on Te), 109 cm⁻¹ (+0.22 pm/V, with 90% on Te) and 169 cm⁻¹ (−0.15 pm/V, with 81% on Cu and 19% on Te).", "The electrons' refractive index n at low frequency is 3.234 for light polarised across c and 3.350 along it. A field E changes the refractive index n by −n³rE/2.", "The product n³r reaches 161 pm/V, for light polarised at θ = 72° from z and φ = 45° from x, and a field at θ = 24° from z and φ = 45° from x. There n is 3.245 and r is 4.71 pm/V, of which the electrons give +5.07 pm/V and the ions −0.36. The ions' largest parts come from the vibrations at 319 cm⁻¹ (−0.22 pm/V, with its kinetic energy 82% on Si and 12% on Te) and 317 cm⁻¹ (−0.19 pm/V, with 76% on Si, 12% on Be and 11% on Te).", "The ratio of n³r to the clamped permittivity along the field reaches 13.5 pm/V, for about the same light and field as n³r."]}, "run_times": {"this_property": ["r²SCAN DFPT Raman tensors and χ⁽²⁾ with their ground state (8 atoms, 4×4×4 k-mesh, 9×9×9 k-mesh for the density and further k-points of its own for the field's response): 10 min on 16 vCPUs (AMD EPYC).", "r²SCAN+rVV10 finite-difference Γ-point phonons with their ground state (8 atoms, 200 k-points): 5.7 min on 4 vCPUs (Intel Xeon Platinum 8488C).", "r²SCAN DFPT permittivity and Born charges with their ground state (8 atoms, 200 k-points, further k-points of its own for the field's response): 3.0 min on 4 vCPUs (Intel Xeon 6975P-C).", "Together these used 3.3 vCPU-hours."]}}